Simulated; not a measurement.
{"formula": "Ga4SbAs3", "space_group": "P-43m", "property": "piezoelectric response", "method": {"name": "r²SCAN+rVV10, from the Berry phases and stresses of strained cells, the Born charges and the vibrations at Γ, at 0 K, with the response to a field in r²SCAN", "program": "dft", "known_error": "In our tests of r²SCAN on three crystals like wurtzite, d₃₃ was 2 to 20% from the measured one, and a soft crystal's coefficients, or those whose electrons' and atoms' parts largely cancel, can be much further off."}, "notes": ["The coefficients are the independent ones of one domain, in Voigt's notation, with x along a and y in the plane of a and b. e is for a held strain, and d for a free crystal.", "The remaining notes are on the crystal's structure and ground state.", "The ground state's two gaps alone don't show whether spin–orbit coupling has inverted the bands.", "With spin–orbit coupling a gap in r²SCAN+rVV10 is usually too narrow, unless the bands are inverted, so it needn't be nearer the real one than the gap without."], "caution": "Some of these results are doubtful; see the notes after them.", "values": {"largest_longitudinal_e_C_per_m2": 0.28, "largest_longitudinal_d_pC_per_N": 2.6, "largest_shear_d_pC_per_N": 4.4, "size_of_hydrostatic_d_pC_per_N": 0.0, "largest_longitudinal_g_mV_m_per_N": 19.4, "largest_thickness_coupling_k2_percent": 0.4, "largest_shear_thickness_coupling_k2_percent": 0.8, "largest_clamped_film_e31f_C_per_m2": 0.24, "largest_harvesting_figure_GPa": 0.5, "e_C_per_m2": {"e14": 0.24}, "d_pC_per_N": {"d14": 4.4}, "elastic_constants_GPa": {"C11": 110, "C12": 48.7, "C44": 55.0}}, "structure": {"cell": {"a": 5.764}, "sites": [["Ga", "4e", 0.2584, 0.2584, 0.2584], ["Sb", "1a", 0, 0, 0], ["As", "3c", 0, 0.5, 0.5]], "relaxed_in": "r²SCAN+rVV10", "starting_structure": "an ordered model of a disordered alloy, made by putting other elements into a structure from the Materials Project or the Crystallography Open Database and relaxing it with the learned potential PET-OMat"}, "ground_state": {"method": "r²SCAN+rVV10", "program": "dft", "energy_above_hull_meV_per_atom": 29, "magnetic_order": "none"}, "notes_on_the_results": {"notes": ["The longitudinal e is largest in size along [111], at +0.28 C/m². Of that, +0.89 comes from the electrons with the atoms held, and −0.61 from the atoms' shifts, which follow the vibration at 256 cm⁻¹ (53% Ga and 42% As, by kinetic energy).", "A plate's most nearly longitudinal thickness vibration has a coupling k² of up to 0.4%, with the plate's normal along [111]. Along it, the static permittivity with the cell held is 14.8, and the stiffness against stretching is 142 GPa. A shear thickness vibration's k² is up to 0.8%, with the normal along [110]. Its motion is along (x, y, z) = (0.00, 0.00, 1.00), with an e of 0.24 C/m² in size and a stiffness at zero field of 55.0 GPa. The static permittivity along that normal is 14.8.", "In a film that its substrate holds in the plane, the transverse coefficient e₃₁,f, which is the charge on its faces for a stretch in the plane, is up to 0.24 C/m² in size, with the film's normal along [001]. With that normal, e₃₁,f is −0.24 C/m² for a stretch along (x, y, z) = (0.71, −0.71, 0.00), against +0.24 for one across that. Of the −0.24, −0.77 comes from the electrons with the atoms held, and +0.53 from the atoms' shifts, which follow the vibration at 256 cm⁻¹ (53% Ga and 42% As, by kinetic energy). The harvesting figure e₃₁,f²/ε is up to 0.5 GPa, with the normal along [001], where the film's relative permittivity is 14.8.", "In size, the largest longitudinal d is 2.6 pC/N, along [111]. The largest voltage coefficient g of a plate with electrodes on its faces, which is d over the free crystal's permittivity, both along its normal, is 19.4 mV m/N, along [111]. The largest shear coefficient of any cut is 4.4 pC/N in size, with the field along [001], and the shear in the plane normal to the field. The crystal isn't polar, so an equal pressure on all sides gives no polarisation.", "The electrons' and the atoms' parts largely cancel, so e and the figures that follow from it are rough.", "Spin–orbit coupling may invert the bands, and these values, which leave it out, could then be far off.", "The remaining notes are on the crystal's structure and ground state.", "In r²SCAN+rVV10, a gap as narrow as this crystal's is often half the real one, or less."]}, "run_times": {"this_property": ["r²SCAN+rVV10 finite-difference Γ-point phonons with their ground state (8 atoms, 256 k-points): 35 s on 16 vCPUs (AMD EPYC).", "r²SCAN DFPT permittivity and Born charges with their ground state (8 atoms, 256 k-points, 256-point k-mesh for the density and further k-points of its own for the field's response): 22 s on 16 vCPUs (AMD EPYC).", "r²SCAN+rVV10 single point with Berry-phase polarisation (8 atoms, 8×8×8 k-mesh): 45 s on 4 vCPUs (AMD EPYC).", "r²SCAN+rVV10 single point with Berry-phase polarisation, 2 runs (8 atoms, 8×8×8 k-mesh): 34 to 39 s each on 16 vCPUs (AMD EPYC).", "Together these used 38 vCPU-minutes."]}}